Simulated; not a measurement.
{"formula": "C10H12Cl2N4O2Zn", "space_group": "P-1", "property": "Bader charges", "method": {"name": "r²SCAN+rVV10, with Bader's analysis of the density", "program": "our DFT code", "known_error": "In our tests on over 100 crystals, our DFT code's and VASP's mean charges of an element differed by 0.01 e in the median, and by about 0.3 e at most, in perchlorates, where our DFT code's match a calculation with all the electrons."}, "notes": ["Sites are numbered by element in the order of the structure's list, and are given only where an element's atoms differ by 0.05 e or more.", "A Bader charge is not an oxidation state: in a salt it's usually smaller, and in an alloy it also counts how the atoms share the space.", "Our own script averages the atoms' charges, and gives any maximum of the density on a bond between two like atoms of a non-metal or metalloid to those atoms.", "The remaining notes are on the crystal's structure and ground state.", "In a crystal of molecules, the gap in r²SCAN+rVV10 was typically 35 to 45% narrower than by G₀W₀ in our tests."], "structure": {"cell": {"a": 7.158, "b": 9.489, "c": 11.224, "alpha": 107.42, "beta": 107.78, "gamma": 103.19}, "sites": [["Zn", "2i", 0.0706, 0.3642, 0.3691], ["C", "2i", 0.0578, 0.3224, 0.9387], ["C", "2i", 0.0839, 0.2042, 0.9844], ["C", "2i", 0.1755, 0.0121, 0.3888], ["C", "2i", 0.1792, 0.375, 0.8743], ["C", "2i", 0.2313, 0.1372, 0.9649], ["C", "2i", 0.3063, 0.108, 0.3405], ["C", "2i", 0.3248, 0.3051, 0.8519], ["C", "2i", 0.3493, 0.1861, 0.8976], ["C", "2i", 0.4021, 0.4527, 0.294], ["C", "2i", 0.4554, 0.3472, 0.7791], ["O", "2i", 0.4164, 0.3145, 0.292], ["O", "2i", 0.4535, 0.738, 0.2647], ["N", "2i", 0.2748, 0.2383, 0.3395], ["N", "2i", 0.2839, 0.5114, 0.3428], ["N", "2i", 0.4484, 0.0596, 0.3043], ["N", "2i", 0.4756, 0.4883, 0.7651], ["H", "2i", -0.009, 0.1676, 0.0373], ["H", "2i", 0.0604, 0.6283, 0.0479], ["H", "2i", 0.0428, 0.0485, 0.3912], ["H", "2i", 0.1203, 0.8874, 0.3232], ["H", "2i", 0.1547, 0.4664, 0.8387], ["H", "2i", 0.257, 0.0478, 1.0025], ["H", "2i", 0.2708, 1.0281, 0.4919], ["H", "2i", 0.2896, 0.6172, 0.3379], ["H", "2i", 0.3919, 0.5552, 0.7951], ["H", "2i", 0.4654, 0.1351, 0.8835], ["H", "2i", 0.4557, 0.9527, 0.2998], ["H", "2i", 0.4521, 0.8737, 0.722], ["Cl", "2i", 0.0003, 0.33, 0.5392], ["Cl", "2i", 0.2333, 0.7479, 0.8212]], "relaxed_in": "r²SCAN+rVV10", "starting_structure": "a measured one from the Crystallography Open Database"}, "values": {"mean_charges_e": {"Zn": 1.23, "C": 0.44, "O": -1.04, "N": -1.18, "H": 0.21, "Cl": -0.69}, "charges_of_unlike_sites_e": {"C1": -0.04, "C2": -0.05, "C3": -0.01, "C4": -0.05, "C5": -0.01, "C6": 1.26, "C7": -0.03, "C8": -0.02, "C9": 1.89, "C10": 1.48, "O1": -0.85, "O2": -1.23, "N1": -0.75, "N2": -1.33, "N3": -1.33, "N4": -1.32, "H1": 0.08, "H2": 0.06, "H3": 0.07, "H4": 0.07, "H5": 0.08, "H6": 0.07, "H7": 0.06, "H8": 0.48, "H9": 0.5, "H10": 0.08, "H11": 0.5, "H12": 0.49}, "mean_basin_volumes_Å3": {"Zn": 11.6, "C": 9.4, "O": 15.1, "N": 15.1, "H": 5.2, "Cl": 31.8}}, "ground_state": {"method": "r²SCAN+rVV10", "program": "our DFT code", "energy_above_hull_meV_per_atom": 219, "magnetic_order": "none"}, "run_times": {"this_property": ["Our DFT code, r²SCAN+rVV10 single point with Bader charges (62 atoms, 60 k-points): 31 s on 16 vCPUs (AMD EPYC)."]}}